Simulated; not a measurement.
{"formula": "YMnZn11", "space_group": "C2/m", "property": "relaxed structure and formation energy", "method": {"name": "r²SCAN", "program": "dft", "known_error": "On magnetic metals in our tests, it missed measured formation enthalpies by 0.08 eV per atom and volumes by 2% on average. Its competing phases and elements may have used any of our builds. Put on one zero, their energies agreed within 0.13 meV per atom in nine of ten, but about one magnetic run in fifty ended in another state."}, "notes": ["A learned potential took the relaxation's first steps, and DFT finished it. No distortion of lower symmetry was looked for, except any that an order of spins or orbitals brings, so the crystal may be unstable against one.", "The hull is built from a list of measured and predicted phases of these elements, in the same method. Most of those were relaxed by a learned potential and then loosely by DFT, which in a few left the potential's cell as it was.", "In our tests the cohesive energies of 22 transition metals missed by 0.4 eV per atom on average, and a compound carries its elements' errors in proportion.", "The states at the Fermi level are averaged over about 0.1 eV.", "A label such as Zn1 counts that element's sites, in the structure's order.", "The formation energy is relative to hcp Y (ferromagnetic in r²SCAN, unlike the real metal; the moments lower that metal by about 40 meV per Y atom), antiferromagnetic δ-Mn (lower in r²SCAN than its usual form) and hcp Zn.", "Our list of phases has no other structure of this formula, so none was compared.", "r²SCAN can give a metal moments that are too large, or that the real one lacks, and can choose the wrong order."], "structure": {"cell": {"a": 5.12, "b": 12.44, "c": 6.714, "beta": 112.01}, "sites": [["Y", "2a", 0, 0, 0], ["Mn", "2c", 0, 0, 0.5], ["Zn", "2d", 0, 0.5, 0.5], ["Zn", "4e", 0.25, 0.25, 0], ["Zn", "8j", 0.1102, 0.39, 0.2184], ["Zn", "8j", 0.1654, 0.176, 0.3541]], "relaxed_in": "r²SCAN", "before_relaxation": {"source": "a calculated one from the Alexandria database", "space_group": "C2/m", "cell": {"a": 5.245, "b": 12.495, "c": 6.789, "beta": 112.52}, "sites": [["Y", "2a", 0, 0, 0], ["Mn", "2c", 0, 0, 0.5], ["Zn", "2d", 0, 0.5, 0.5], ["Zn", "4e", 0.25, 0.25, 0], ["Zn", "8j", 0.1128, 0.3908, 0.2187], ["Zn", "8j", 0.1642, 0.1742, 0.3539]]}}, "values": {"formation_energy_eV_per_atom": -0.207, "energy_above_hull_meV_per_atom": 28, "cohesive_energy_eV_per_atom": 2.02, "band_gap_eV": 0.0, "states_at_fermi_level_per_eV_per_atom": 0.22, "unenhanced_sommerfeld_coefficient_mJ_per_K2_per_mol_of_atoms": 0.51, "density_g_per_cm3": 7.23, "volume_Å3_per_atom": 15.25, "magnetic_order": "antiferromagnetic", "kind_of_order_is_decided_in_this_method": true, "net_moment_μB_per_formula_unit": 0.0, "dimensions_of_bonding": 3, "is_polar": false, "nearest_neighbours_Å": {"Zn–Zn": 2.55, "Mn–Zn": 2.56, "Y–Zn": 3.11}, "neighbours": {"Y": "18 Zn at 3.11 to 3.37 Å and 2 Mn at 3.36 Å", "Mn": "10 Zn (2 at 2.56, 4 at 2.57 and 4 at 2.66 Å) and 2 Y at 3.36 Å [icosahedron]", "Zn1": "2 Mn at 2.56 Å, 8 Zn (4 at 2.56 and 4 at 2.73 Å) and 2 Y at 3.37 Å [icosahedron]", "Zn2": "10 Zn at 2.55 to 2.73 Å and 2 Y at 3.36 Å [icosahedron]", "Zn3": "9 Zn at 2.55 to 2.87 Å, 1 Mn at 2.57 Å and 2 Y at 3.19 and 3.22 Å [distorted icosahedron]", "Zn4": "12 Zn at 2.59 to 3.25 Å, 1 Mn at 2.66 Å and 1 Y at 3.11 Å"}, "lowest_mixture_of_other_formulas": [{"formula": "Y2Zn17", "space_group": "R-3m", "share_of_atoms": 0.731, "formation_energy_eV_per_atom": -0.283, "structure_is_from": "the Materials Project"}, {"formula": "MnZn3", "space_group": "Pm-3m", "share_of_atoms": 0.154, "formation_energy_eV_per_atom": -0.101, "structure_is_from": "the Materials Project"}, {"formula": "MnZn2", "space_group": "P6_3/mmc", "share_of_atoms": 0.115, "formation_energy_eV_per_atom": -0.105, "structure_is_by_analogy": true}], "energy_above_that_mixture_meV_per_atom": 28}, "run_times": {"relaxation_and_ground_state": ["The learned potential PET-OMat, first guess at the structure, which DFT may not use (13 atoms): 9 s on 4 vCPUs (AMD EPYC).", "r²SCAN single point (13 atoms, 48 k-points, spin-polarised): 16 s on 4 vCPUs (AMD EPYC).", "r²SCAN single point, 11 runs (spin-polarised): from 13 s (13 atoms, 240 k-points, light settings) to 1.7 min (26 atoms, 280 k-points) on 16 vCPUs (AMD EPYC), summing to 6.6 min.", "r²SCAN relaxation, 4 runs (spin-polarised): from 20 s (13 atoms, 240 k-points, 5 steps) to 3.2 min (26 atoms, 280 k-points, 4 steps) on 16 vCPUs (AMD EPYC), summing to 5.7 min.", "r²SCAN single point with band energies (26 atoms, 280 k-points, bands at 364 k-points, spin-polarised): 2.1 min on 16 vCPUs (AMD EPYC).", "Together these used 3.9 vCPU-hours."]}}